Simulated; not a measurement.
{"formula": "Sr2Pt2Cd", "space_group": "Immm", "property": "surface energy and work function", "of": {"face": "(0 1 1)", "terminations": ["Cd, with Pt at 1.36 Å beneath it as cut", "Pt, with Sr at 0.14 Å beneath it as cut"]}, "method": {"name": "r²SCAN on a slab", "program": "dft", "known_error": "In our r²SCAN tests, work functions were 0.2 eV too low on average and up to 0.7 (37 faces of 16 crystals), and five elements' mean surface energies within 21% of measurement; compounds' are untested."}, "notes": ["The surface stress is rough: in our test on one face of a metal, it went from 0.8 to 1.9 N/m with the mesh and the thickness.", "The slab's two sides differ, so its energy and stress are their means, and any pair of numbers is in the order of the terminations.", "The slab is bare and stoichiometric. A learned potential (PET-OMat) chose its cut and starting positions, from which r²SCAN relaxed it, with its middle held. A reconstruction may have been missed, and no other thickness was tried.", "The values leave out spin–orbit coupling."], "structure": {"cell": {"a": 4.552, "b": 5.966, "c": 9.168}, "sites": [["Sr", "4i", 0, 0, 0.2996], ["Pt", "4g", 0, 0.2726, 0], ["Cd", "2b", 0, 0.5, 0.5]], "relaxed_in": "r²SCAN", "starting_structure": "a measured one from the Crystallography Open Database", "slab": {"atoms": 15, "thickness_A": 15.0, "surface_cell": {"a": 4.55, "b": 5.92, "gamma": 67.4}}}, "values": {"mean_surface_energy_J_per_m2": 0.79, "work_function_eV": [3.45, 2.87], "mean_tensile_surface_stress_averaged_over_directions_N_per_m": 0.5, "outer_atoms_move_out_from_slab_middle_A": [{"Cd": -0.12}, {"Pt": -0.32}]}, "ground_state": {"method": "r²SCAN", "program": "dft", "energy_above_hull_meV_per_atom": 1, "magnetic_order": "none"}, "notes_on_the_results": {"notes": ["The cut breaks 16.1 Sr–Cd (3.50 to 3.57 Å), 8.0 Pt–Cd (2.80 Å), 8.0 Sr–Pt (3.19 Å), 8.0 Sr–Sr (3.86 Å) and 4.0 Pt–Pt (3.25 Å) bonds per nm², for the two new faces together.", "Another cut of this face gives 0.74 J/m²."]}, "run_times": {"this_property": ["The learned potential PET-OMat, first guess at the structure, which DFT may not use (5 atoms): 12 s on 4 vCPUs (AMD EPYC).", "The learned potential PET-OMat, screening and relaxations of candidate slabs, 3 runs (at most 112 atoms): from 33 s (1 face) to 1.8 min (12 faces) on 16 vCPUs, summing to 3.0 min.", "r²SCAN relaxation in a fixed cell (15 atoms, 56 k-points, cell with vacuum, 4 steps): 58 s on 4 vCPUs (Intel Xeon 6975P-C).", "r²SCAN relaxation in a fixed cell, 4 runs (cell with vacuum, 4 steps): from 34 s (20 atoms, 49 k-points) to 79 s (30 atoms, 35 k-points) on 16 vCPUs, summing to 3.6 min.", "r²SCAN single point, 4 runs: from 57 s (5 atoms, 1,600 k-points) to 1.7 min (5 atoms, 1,872 k-points) on 4 vCPUs (Intel Xeon), summing to 5.7 min.", "r²SCAN single point, 4 runs: from 16 s (10 atoms, 960 k-points) to 2.0 min (30 atoms, 70 k-points, cell with vacuum) on 16 vCPUs, summing to 3.5 min.", "r²SCAN single point, 2 runs: 4 s (10 atoms, 910 k-points) and 5 s (40 atoms, 60 k-points, cell with vacuum) on one H100 GPU.", "Together these used 3.2 vCPU-hours and 9 s of an H100.", "These runs were for 5 cuts of its faces together."]}}